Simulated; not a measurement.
{"title": "On amorphous SiO₂ with 1.4 free OH per nm², Hacac hands one acac to one Si atom, while the rest of it bonds to an O atom", "sort": "barrier of a ligand's transfer to an oxide", "process": "A model of a step in thermal atomic layer etching. Materials and reagents are varied systematically, so this pair needn't be a known or workable etch.", "equation": "O* + Hacac → O–H* + acac*", "notation": "A star marks what is bound to the surface. Each gas is the one written molecule, though some would condense or form dimers, as those of Al and Ga do strongly. acac is acetylacetonate.", "surface": "amorphous SiO₂ with 1.4 free OH per nm². The reacting atom is one of the top Si atoms, chosen for its low coordination. It starts with 4 O as neighbours. Only paths that hand the ligand to that atom were searched.", "series": [{"series": "On oxides, Hacac hands one acac to a metal atom, while the rest of it bonds to an O atom", "what_changes": "the surface", "here": "amorphous SiO₂ with 1.4 free OH per nm²"}, {"series": "On amorphous SiO₂ with 1.4 free OH per nm², HL hands one L to one Si atom, while the rest of it bonds to an O atom", "what_changes": "the ligand L", "here": "acac"}], "method": {"slab": "The slab was cut from a glass that the learned potential PET-MAD-S 1.6 quenched from the melt, and that r²SCAN+rVV10 relaxed to zero stress. Its lower part is held, and the cut bonds there are capped with H or OH. That potential chose which silanols to condense, and annealed the top, and r²SCAN+rVV10 then chose among several forms. For this record DFT relaxed all but the 34 held atoms of the slab's 95 (Si₂₉H₈O₅₈), in a periodic cell of 12.05 by 12.04 Å at 91° (1.45 nm²) that is 27.5 Å high.", "dft": "Plane-wave PAW DFT, with a cutoff of 540 eV (around which the plane waves fade out), the Γ point alone, Gaussian smearing of 0.02 eV and a dipole correction. Each gas is one molecule in a box, at the same cutoff. Structures were converged on r²SCAN+rVV10's own forces, to 0.03 eV/Å unless a doubt says otherwise, by our optimiser, in which a learned potential only chooses the next point. Each energy is then a single point with a search for lower electronic states, magnetic ones included. The values in HSE06-D3(BJ), rev-vdW-DF2, RPBE and ωB97M-V are such single points on r²SCAN+rVV10's structures, and not those methods' own minima or saddles. RPBE has no dispersion term, so can put a state that dispersion binds, as it does a large adsorbed molecule, far too high.", "search": "Paths were searched with the potential PET-MAD (PET-MAD-S 1.6, learned from r²SCAN without spin), with D3(BJ) added. From 8 choices of reacting atoms it relaxed 224 poses with the bonds half made, tried to climb from 32 of them to saddles, and drove the bonds from 20 other starts, and found 23 paths, repeats included. The choices were of these sorts: H goes to a terminal O of the same Si atom; H goes to a bridging O of the same Si atom. 6 of the lowest paths were then tried in DFT. The record gives one that runs downhill from the gas if there is one, and otherwise the lowest, preferring those without side reactions. Each saddle has a negative curvature in DFT, and was followed down on both sides. A lower path, or another reaction altogether, may exist. Any barrier between the gas and the path's start wasn't searched for in DFT. DFT relaxed the adsorbed complex from a given start, which came from a separate calculation of this gas's adsorption anywhere on this face.", "zero_point_terms": "They are harmonic, from the vibrations of 12 atoms at and around the reacting bonds, with all the others held. None is given for a value whose free molecule isn't wholly among those atoms.", "warnings": "The optimiser's points go through the program's interface for dynamics, which can warn of a trajectory's energy whenever the search jumps to an unrelated structure. A real change of electronic state at a given structure shows against its single point, and is then listed as a doubt."}, "known_errors": ["This sort of step hasn't been checked against measurements on surfaces.", "A search with twice the effort and another seed led DFT to a highest saddle or a product over 0.1 eV lower in 8 of 28 repeated cases (by up to 1.19 eV), and to another sort of outcome in 3. On bare oxides alone, it found a lower one in 4 of 7. A finer k-mesh changed 14 cases' energies by 0.003 eV on average (0.4% of their mean size), and by at most 0.01.", "Molecules and crystals passed our check of the changes between like cases, against measured or tabulated enthalpies, which include the vibrations that these energies lack. r²SCAN+rVV10's mean errors, with their shares of the enthalpies' mean size, were 0.17 eV (5%) for 19 sublimations of halides, 0.10 eV (9%) for 13 gaseous dimers and adducts, 0.31 eV (33%) for 9 gas reactions that each exchange two to four F for Cl (half of it from InF₃ alone) and 0.33 eV (35%) for 4 reactions that form gaseous acetylacetonates. In the first two groups its values mostly lie above the enthalpies. On r²SCAN+rVV10's structures the four shares were 4, 8, 50 and 52% in HSE06-D3(BJ); 11, 10, 39 and 46% in rev-vdW-DF2; 43, 42, 41 and 53% in RPBE; 4, 5, 35 and 24% in ωB97M-V.", "Energies are electronic ones, extrapolated to no smearing, with no zero-point, thermal or entropy terms and no spin–orbit coupling. They hold for this slab and coverage, and the slab's size wasn't varied for this case."], "doubts": ["This is one patch of 1.5 nm² of one glass, whose sites differ from each other and from other patches'. It has strained small rings, and hollows about 5 Å deep. Its two silanols are a vicinal pair, with no hydrogen bond. One top Si is strongly flattened, and may be unusually reactive.", "The reacting Si is in a strained three-membered ring, so it's probably more reactive than most of a silica surface.", "Some of these results are doubtful; see the notes after them."], "reacting_bonds": {"site_and_mechanism": "H goes to a bridging O of the same Si atom", "bonds_to_form": ["O97–Si79", "H96–O80"], "bonds_to_break": ["H96–O103"], "bonds_free_to_break_or_stay": ["O80–Si79"]}, "outcome": "One saddle was found on the path.", "values": [{"quantity": "barrier", "definition": "The energy of the saddle less that of the adsorbed complex. The path itself starts 1.19 eV above the latter, and no barrier between those two was calculated.", "eV": {"r²SCAN+rVV10": 1.89, "HSE06-D3(BJ)": 1.89, "rev-vdW-DF2": 1.85, "RPBE": 1.47, "ωB97M-V": 1.91}, "agreement": "The slab's 4 methods with dispersion span 0.06 eV, or 3% of r²SCAN+rVV10's value.", "zero_point_term_to_add_eV": {"r²SCAN+rVV10": -0.04}}, {"quantity": "saddle's energy from the gas", "definition": "The energy of the saddle less that of the reactants apart. It's negative where the saddle lies below the gas's level.", "eV": {"r²SCAN+rVV10": 0.08, "HSE06-D3(BJ)": 0.12, "rev-vdW-DF2": 0.23, "RPBE": 1.18, "ωB97M-V": 0.1}, "agreement": "The slab's 4 methods with dispersion agree on the sign, and span 0.15 eV. RPBE, without dispersion, has the same sign as r²SCAN+rVV10."}, {"quantity": "reverse barrier", "definition": "The energy of the saddle less that of the path's end.", "eV": {"HSE06-D3(BJ)": 1.32, "rev-vdW-DF2": 1.15, "RPBE": 1.17, "ωB97M-V": 1.34}, "zero_point_term_to_add_eV": {"r²SCAN+rVV10": -0.05}}, {"quantity": "adsorption energy", "definition": "The energy of the adsorbed complex less that of the reactants apart. It's negative where the gas binds, before it reacts.", "eV": {"r²SCAN+rVV10": -1.81, "HSE06-D3(BJ)": -1.77, "rev-vdW-DF2": -1.62, "RPBE": -0.29, "ωB97M-V": -1.81}, "agreement": "The slab's 4 methods with dispersion agree on the sign, and span 0.19 eV, or 10% of r²SCAN+rVV10's value. RPBE, without dispersion, has the same sign as r²SCAN+rVV10."}, {"quantity": "reaction energy", "definition": "The energy of the path's end less that of the reactants apart. It's negative where the step releases energy. The product is the minimum in which this path ends, and may not be the lowest.", "eV": {"r²SCAN+rVV10": -1.22, "HSE06-D3(BJ)": -1.2, "rev-vdW-DF2": -0.92, "RPBE": 0.02, "ωB97M-V": -1.25}, "agreement": "The slab's 4 methods with dispersion agree on the sign, and span 0.33 eV, or 27% of r²SCAN+rVV10's value."}, {"quantity": "reaction energy once the surface has settled", "definition": "The same equation's energy, with the surface after in the lowest form that a separate search found for the ligand on that atom. It was relaxed by DFT, at a cutoff of 570 eV throughout, and no path to it was calculated. This record's doubts don't cover that form. The surface's own O may have changed sites or bonds in it.", "eV": {"r²SCAN+rVV10": -2.44, "rev-vdW-DF2": -2.05, "RPBE": -0.53, "HSE06-D3(BJ)": -2.38, "ωB97M-V": -2.44}, "agreement": "The slab's 4 methods with dispersion agree on the sign, and span 0.39 eV, or 16% of r²SCAN+rVV10's value. RPBE, without dispersion, has the same sign as r²SCAN+rVV10."}], "notes": ["No rate is given, since the barrier or the vibrations that were calculated don't support one."], "states": {"about": "All of these are r²SCAN+rVV10's, unless a key names another method. An atom's number is its place in the cell, and a bonded neighbour is any atom within about 1.3 times the sum of the covalent radii, which at a saddle can be a mere contact. Energies count from the surface before the step, with any arriving gas far away. An imaginary wavenumber is from DFT's curvature along a direction that the optimiser's model gave, so its size is a lower limit. Stiff vibrations are the harmonic ones above 1300 cm⁻¹, of the atoms around the reacting bonds alone. A slab's gap and edges are those of the whole thin slab at its k-points, surface states and underside included, so they aren't the material's own. Where a molecule has no bound empty level, its LUMO is a state of its box. The dipole is the whole cell's, and is positive where its positive end is on top.", "in_order": [{"state": "the surface before the step", "is": "a minimum", "lengths_Å": {"O80–Si79": 1.67}, "stiff_vibrations_per_cm": [3891], "bonded_neighbours_Å": {"Si79": "O94 1.62, O70 1.62, O68 1.65, O80 1.67", "O80": "Si75 1.67, Si79 1.67"}, "bader_charges_e": {"Si79": 3.34, "O80": -1.67}, "gap_eV": {"r²SCAN+rVV10": 5.78, "HSE06-D3(BJ)": 6.88}, "band_edges_from_the_vacuum_eV": {"r²SCAN+rVV10": {"highest_filled": -7.84, "lowest_empty": -2.07}, "HSE06-D3(BJ)": {"highest_filled": -8.77, "lowest_empty": -1.89}}, "dipole_e_Å": -0.31}, {"state": "the arriving gas", "is": "a molecule of C₅H₈O₂", "lengths_Å": {"H96–O103": 1.03}, "stiff_vibrations_per_cm": [1336, 1555, 1634, 2607], "bonded_neighbours_Å": {"H96": "O103 1.03", "O97": "C98 1.25", "O103": "H96 1.03, C101 1.31"}, "bader_charges_e": {"H96": 0.64, "O97": -1.2, "O103": -1.2}, "homo_lumo_gap_eV": {"r²SCAN+rVV10": 4.08, "HSE06-D3(BJ)": 4.96}}, {"state": "the adsorbed complex", "is": "a minimum off the path, the lowest that was found with the gas whole, which may lie at another site", "energy_eV": -1.81, "lengths_Å": {"H96–O103": 1.04, "O97–Si71": 1.72, "H96–O65": 1.46}, "stiff_vibrations_per_cm": [1351, 1446, 1497, 2404, 3750], "bonded_neighbours_Å": {"O65": "Si47 1.62, Si71 1.79", "Si71": "O78 1.70, O97 1.72, O66 1.73, O90 1.74, O65 1.79", "H96": "O103 1.04", "O97": "C98 1.30, Si71 1.72", "O103": "H96 1.04, C101 1.30"}, "bader_charges_e": {"O65": -1.63, "Si71": 3.35, "H96": 0.67, "O97": -1.39, "O103": -1.23, "sum over the atoms from the gas": 0.0}, "gap_eV": {"r²SCAN+rVV10": 3.32, "HSE06-D3(BJ)": 4.54}, "dipole_e_Å": 0.16, "other_bonds_since_the_reactants": "Si71–O97 formed"}, {"state": "the path's start", "is": "a minimum", "energy_eV": -0.62, "lengths_Å": {"O97–Si79": 3.29, "H96–O80": 3.32, "H96–O103": 1.02, "O80–Si79": 1.68}}, {"state": "the saddle", "is": "a saddle", "energy_eV": 0.08, "lengths_Å": {"O97–Si79": 1.76, "H96–O80": 1.06, "H96–O103": 1.39, "O80–Si79": 2.03}, "angles_deg": {"O80–Si79–O97": 76, "O103–H96–O80": 167, "Si79–O80–H96": 106}, "imaginary_wavenumber_per_cm": 91, "stiff_vibrations_per_cm": [1360, 1492, 1577, 2063, 3883], "bonded_neighbours_Å": {"Si79": "O94 1.63, O70 1.66, O68 1.70, O97 1.76, O80 2.03", "O80": "H96 1.06, Si75 1.66, Si79 2.03", "H96": "O80 1.06", "O97": "C98 1.31, Si79 1.76", "O103": "C101 1.25"}, "bader_charges_e": {"Si79": 3.33, "O80": -1.55, "H96": 0.67, "O97": -1.41, "O103": -1.22, "sum over the atoms from the gas": -0.1}, "gap_eV": {"r²SCAN+rVV10": 3.78, "HSE06-D3(BJ)": 4.66}, "dipole_e_Å": 0.19}, {"state": "the path's end", "is": "a minimum", "energy_eV": -1.22, "lengths_Å": {"O97–Si79": 1.65, "H96–O80": 0.98, "H96–O103": 1.77, "O80–Si79": 4.0}, "stiff_vibrations_per_cm": [1366, 1614, 3438, 3818], "bonded_neighbours_Å": {"Si79": "O70 1.60, O94 1.62, O68 1.62, O97 1.65", "O80": "H96 0.98, Si75 1.60", "H96": "O80 0.98", "O97": "C98 1.33, Si79 1.65", "O103": "C101 1.24"}, "bader_charges_e": {"Si79": 3.34, "O80": -1.48, "H96": 0.65, "O97": -1.43, "O103": -1.22, "sum over the atoms from the gas": -0.16}, "gap_eV": {"r²SCAN+rVV10": 3.68, "HSE06-D3(BJ)": 4.85}, "dipole_e_Å": 0.06}]}, "structures": {"about": "Positions in Å of the reacting groups and the atoms that hold them, with the vacuum along +z. The minima and saddles are r²SCAN+rVV10's. The slab is periodic in its plane, so two bonded atoms may be printed a cell apart.", "the path's start": "O68 11.74 6.11 13.34; O70 9.78 6.17 15.11; Si75 13.24 8.57 14.42; Si79 11.40 6.33 14.94; O80 12.11 7.79 15.36; O94 12.15 5.14 15.74; H96 10.53 7.14 18.21; O97 10.98 5.67 18.13; C98 9.86 5.08 18.19; C99 9.83 3.59 18.07; C100 8.65 5.82 18.32; C101 8.68 7.20 18.32; C102 7.46 8.05 18.39; O103 9.81 7.86 18.25; H104 8.85 3.17 18.31; H105 10.60 3.15 18.71; H106 10.07 3.32 17.03; H107 7.70 5.30 18.36; H108 7.47 8.62 19.31; H109 6.56 7.45 18.33; H110 7.48 8.76 17.56", "the saddle": "O68 11.81 6.29 13.60; O70 9.83 5.70 14.94; Si75 13.41 8.64 14.42; Si79 11.39 6.19 15.24; O80 12.49 7.87 15.55; O94 12.43 5.00 15.65; H96 11.90 8.49 16.18; O97 10.96 6.69 16.87; C98 9.84 6.95 17.50; C99 9.15 5.77 18.10; C100 9.38 8.22 17.69; C101 10.02 9.43 17.29; C102 9.28 10.71 17.53; O103 11.15 9.51 16.75; H104 8.16 6.02 18.47; H105 9.76 5.40 18.93; H106 9.08 4.96 17.38; H107 8.43 8.33 18.20; H108 9.93 11.57 17.38; H109 8.85 10.74 18.53; H110 8.44 10.77 16.83", "the path's end": "O68 11.71 5.96 13.39; O70 9.69 4.64 14.47; Si75 13.34 8.74 14.65; Si79 11.21 5.09 14.66; O80 12.75 8.49 16.12; O94 12.13 3.79 14.95; H96 11.78 8.41 16.17; O97 11.23 6.10 15.97; C98 11.06 5.89 17.28; C99 11.53 4.59 17.83; C100 10.47 6.84 18.07; C101 9.87 8.06 17.60; C102 8.94 8.78 18.55; O103 10.03 8.52 16.46; H104 11.42 4.56 18.91; H105 12.58 4.43 17.56; H106 10.96 3.77 17.38; H107 10.37 6.59 19.11; H108 9.04 9.85 18.41; H109 9.10 8.51 19.59; H110 7.92 8.50 18.28"}, "notes_on_the_results": {"doubts": ["The path's start lies 1.19 eV above the adsorbed complex. No path up to it was converged, so a higher saddle may lie there.", "Another proposed path, which might be lower, came to nothing in DFT. It reacted in another way first.", "In the adsorbed complex, from which the barrier counts, the gas is bonded to Si71 and not to the reacting site. In r²SCAN+rVV10 1.19 eV of that value is its move from there to the path's start."]}, "run_times": ["search for a molecule's low forms with the learned potential OrbMol-v2 (15 atoms): 105 s on 8 vCPUs (AMD EPYC).", "search for the step's paths with the learned potential PET-MAD and D3(BJ) (110 atoms): 3,815 s on 16 vCPUs (Intel Xeon).", "r²SCAN+rVV10 relaxation, with the learned potential PET-MAD choosing the steps, 11 runs (95 to 110 atoms): 58 to 144 s each on 16 vCPUs (AMD EPYC, AMD EPYC 9755, Intel Xeon).", "r²SCAN+rVV10 single point, with a search for lower electronic states, 14 runs (95 to 110 atoms): 48 to 212 s each on 16 vCPUs (AMD EPYC, AMD EPYC 9755, Intel Xeon).", "r²SCAN+rVV10 relaxation of a molecule in the DFT code, with the learned potential PET-MAD choosing the steps (15 atoms): 26 s on 8 vCPUs (AMD EPYC).", "r²SCAN+rVV10 single point of a molecule in the DFT code, with a search for lower electronic states, 2 runs (15 atoms): 35 to 48 s each on 8 vCPUs (AMD EPYC).", "r²SCAN+rVV10 search for saddles and their ends in the DFT code, with the learned potential PET-MAD choosing the steps (110 atoms): 3,756 s on 16 vCPUs (AMD EPYC).", "rev-vdW-DF2 single point of a molecule in the DFT code, with a search for lower electronic states, 2 runs (15 atoms): 24 to 30 s each on 8 vCPUs (AMD EPYC).", "RPBE single point of a molecule in the DFT code, with a search for lower electronic states, 2 runs (15 atoms): 13 to 18 s each on 8 vCPUs (AMD EPYC).", "HSE06-D3(BJ) single point of a molecule in the DFT code, with a search for lower electronic states (15 atoms): 35 s on 8 vCPUs (AMD EPYC).", "ωB97M-V single point of a molecule in the DFT code, with a search for lower electronic states (15 atoms): 82 s on 8 vCPUs (AMD EPYC).", "rev-vdW-DF2 single point, with a search for lower electronic states, 4 runs (95 to 110 atoms): 44 to 97 s each on 16 vCPUs (AMD EPYC, AMD EPYC 9755).", "RPBE single point, with a search for lower electronic states, 4 runs (95 to 110 atoms): 34 to 58 s each on 16 vCPUs (AMD EPYC, AMD EPYC 9755).", "HSE06-D3(BJ) single point, with a search for lower electronic states, 2 runs (95 atoms): 11 to 17 s each on one H200.", "ωB97M-V single point, with a search for lower electronic states, 2 runs (95 atoms): 21 to 24 s each on one H200.", "rev-vdW-DF2 single points on 3 structures in the DFT code, with a search for lower electronic states (110 atoms): 134 s on 16 vCPUs (Intel Xeon).", "RPBE single points on 3 structures in the DFT code, with a search for lower electronic states (110 atoms): 71 s on 16 vCPUs (AMD EPYC).", "HSE06-D3(BJ) single points on 3 structures in the DFT code, with a search for lower electronic states (110 atoms): 35 s on one H200.", "ωB97M-V single points on 3 structures in the DFT code, with a search for lower electronic states (110 atoms): 102 s on one H200.", "r²SCAN+rVV10 force constants by finite differences in the DFT code, 5 runs (95 to 110 atoms): 481 to 1,174 s each on 16 vCPUs (AMD EPYC, AMD EPYC 9755, Intel Xeon).", "r²SCAN+rVV10 force constants by finite differences in the DFT code (15 atoms): 125 s on 8 vCPUs (AMD EPYC).", "HSE06-D3(BJ) single point, with a search for lower electronic states, 2 runs (110 atoms): 17 to 24 s each on one H100.", "ωB97M-V single point, with a search for lower electronic states, 2 runs (110 atoms): 27 to 34 s each on one H100.", "search for low forms with the learned potential PET-MAD and D3(BJ), 5 runs (95 to 110 atoms): 2,743 to 6,068 s each on 16 vCPUs (AMD EPYC).", "r²SCAN+rVV10 relaxation of a molecule in the DFT code, with the learned potential OrbMol-v2 choosing the steps (15 atoms): 28 s on 16 vCPUs (AMD EPYC).", "HSE06-D3(BJ) single point of a molecule in the DFT code, with a search for lower electronic states (15 atoms): 13 s on one H200.", "ωB97M-V single point of a molecule in the DFT code, with a search for lower electronic states (15 atoms): 21 s on one H200."]}